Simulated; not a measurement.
{"material": "LaSc₀.₂₅In₀.₇₅O₃/SrHf₀.₇₅Sn₀.₂₅O₃ on SrHf₀.₇₅Sn₀.₂₅O₃(001)", "family": "junctions of perovskite oxides", "design": {"substrate": "SrHf0.75Sn0.25O3", "face": "001", "first": "LaSc0.25In0.75O3", "second": "SrHf0.75Sn0.25O3"}, "junction": "LaSc₀.₂₅In₀.₇₅O₃/SrHf₀.₇₅Sn₀.₂₅O₃ on SrHf₀.₇₅Sn₀.₂₅O₃(001)", "structure": "perovskite", "substrate": "SrHf₀.₇₅Sn₀.₂₅O₃", "face": "(001)", "method": {"program": "dft", "version": "0.2.0 for most permittivities and relaxations of superlattices", "settings": "PAW at 520 eV. Each layer is relaxed in r²SCAN as a strained bulk crystal. Its band edges are those of a dielectric-dependent hybrid, which is PBE0 with its share of exact exchange set once to the inverse of the layer's electronic permittivity in r²SCAN. r²SCAN adds the shifts from a finer k-mesh and from spin–orbit coupling. The potentials at the atoms of an r²SCAN superlattice line up the two layers, whose middles are held while the interfaces relax, and the barriers are the mean of its two interfaces'."}, "check_against_measurements": {"summary": "The barrier for holes was compared with five measured junctions (Schafranek et al., 2011; Treske et al., 2015; Baniecki et al., 2017; Kim et al., 2019; Hoffmann et al., 2026), which are too few for a verdict. Two of the five are photoemission values that their authors think 0.3 and 0.4 eV too small, and two more junctions were left out since laboratories disagree. Its mean error was 0.58 eV in a value, more than the measured values' mean size of 0.34 eV, and 0.43 eV in a change between two junctions, which beats predicting no change (0.73 eV) only through one of the five. Two barriers calculated as 1.1 eV were measured as 0.16 and 0.30 eV, and one calculated as −0.54 eV as 0.15 eV. HSE06, which hadn't been chosen beforehand, did better on the same five, with 0.37 eV in a value and 0.16 eV in a change. The barrier for electrons did worse than predicting no change, with a mean error of 1.2 eV on six junctions, whose values were derived from valence offsets and gaps, or from tunnelling fits that their authors call underestimates (Kim et al., 2017 and 2019; Cho et al., 2021). Alloys and the gaps are unchecked.", "properties": {"barrier for holes": {"bar": "missed, with too few cases, an error in a change of 0.43 eV, against a bar of 0.35 and 0.73 for predicting no change, and an error in a value of 0.58 eV, against a bar of 0.17", "least_change_taken_as_resolved": "0.75 eV"}}, "failed": {"barrier for electrons": "an error in a change of 0.83 eV, against a bar of 0.13 and 0.27 for predicting no change"}}, "warnings": "An alloy is one small ordered cell, the interfaces are undoped, and the atoms don't vibrate. Whether a layer could be grown, or would relax its strain, separate or take another structure, is untested. Each bulk layer keeps a centre of inversion, so a ferroelectric is calculated unpolarised. The superlattice's free planes can polarise. In five junctions with a titanate, barring their moves in the plane changed the r²SCAN line-up by up to 0.05 eV. Relaxed in the DFT code's r²SCAN, eleven alloys' lattice constants lay from 0.1% below to 0.8% above the interpolated ones, so an alloy's strains can be out by that much. Two B cations in equal amounts are in rock-salt order, whose gap may be far from a random alloy's. The layers share an AO plane at one interface and a BO₂ plane at the other, and the barriers are the mean of the two. Those planes leave no charge even where the cations' valences differ, so any electron gas is left out.", "definitions": "The barrier for electrons is the second layer's conduction edge less the first's, and that for holes is the first's valence edge less the second's. Of the four methods, the last is the result, and the only one that the check against measurements speaks of. The substrate only sets the lattice in the plane. Strain is positive under tension, against a lattice that in an alloy is interpolated linearly between calculated ones.", "barriers_from_the_first_layer_into_the_second_eV": {"r²SCAN": {"electrons": 0.295, "holes": 0.519}, "HSE06": {"electrons": 0.331, "holes": 0.614}, "dielectric-dependent hybrid": {"electrons": 0.43, "holes": 0.77}, "that hybrid with spin–orbit coupling": {"electrons": 0.421, "holes": 0.77}}, "calculated_alignment": "straddling (type I)", "layers": [{"material": "LaSc₀.₂₅In₀.₇₅O₃", "is_an_ordered_model_of_an_alloy": true, "strains_along_the_cell_vectors_in_the_plane_percent": [-0.79, -0.79], "principal_strains_in_the_plane_percent": [-0.79, -0.79], "strain_along_the_growth_percent": 0.8, "mean_bonds_A": {"In–O": 2.16, "Sc–O": 2.106}, "mean_B_O_B_angles_degrees": {"in the plane": 145.8, "across the plane": 144.7}, "electronic_permittivity_r2scan": 4.49, "share_of_exact_exchange": 0.223, "orbitals_of_the_edges_r2scan": {"valence": {"O 2p": 0.923, "In 4d": 0.058, "La 5d": 0.008, "La 4f": 0.007}, "conduction": {"O 2s": 0.235, "O 2p": 0.148, "In 5s": 0.305, "Sc 4s": 0.016, "La 5s": 0.021, "La 6s": 0.224, "La 5d": 0.009, "La 4f": 0.034}}, "gap_eV": {"r²SCAN": 4.132, "HSE06": 4.992, "dielectric-dependent hybrid": 5.476, "that hybrid with spin–orbit coupling": 5.475}, "structure_before_relaxing_A": {"symbols": ["O", "O", "O", "O", "O", "O", "O", "O", "O", "O", "O", "O", "In", "In", "In", "Sc", "La", "La", "La", "La"], "cell": [[5.766, 0.0, 0.0], [0.0, 5.766, 0.0], [0.0, 0.0, 8.259284]], "positions": [[1.29735, 1.58565, -0.206467], [4.18035, 1.29735, 0.206467], [1.58565, 4.46865, -0.206467], [4.46865, 4.18035, 0.206467], [0.288321, 0.0, 2.064821], [2.594679, 2.883, 2.064821], [1.29735, 1.58565, 4.336109], [4.18035, 1.29735, 3.923175], [1.58565, 4.46865, 4.336109], [4.46865, 4.18035, 3.923175], [-0.288321, 0.0, 6.194463], [3.171321, 2.883, 6.194463], [0.0, 0.0, 0.0], [2.883, 2.883, 0.0], [0.0, 0.0, 4.129642], [2.883, 2.883, 4.129642], [2.883, 0.0, 2.064821], [0.0, 2.883, 2.064821], [2.883, 0.0, 6.194463], [0.0, 2.883, 6.194463]]}, "structure_after_relaxing_A": {"symbols": ["O", "O", "O", "O", "O", "O", "O", "O", "O", "O", "O", "O", "In", "In", "In", "Sc", "La", "La", "La", "La"], "cell": [[5.766, 0.0, 0.0], [0.0, 5.766, 0.0], [0.002467, -0.010069, 8.285406]], "positions": [[1.151694, 1.722915, 7.774774], [4.030751, 1.151655, 0.498644], [1.737716, 4.604276, 7.786763], [4.616772, 4.033016, 0.510632], [0.632079, 0.220435, 2.073395], [2.273231, 3.095663, 2.11358], [1.195782, 1.731811, 4.598877], [4.031006, 1.186606, 3.672599], [1.73746, 4.569325, 4.612808], [4.572685, 4.02412, 3.686529], [5.136388, -0.230504, 6.212012], [3.495235, 2.660268, 6.171826], [0.0, 0.0, -0.0], [2.883, 2.883, -0.0], [0.001233, -0.005034, 4.142703], [2.884233, 2.877966, 4.142703], [2.961444, -0.262917, 2.088751], [-0.065403, 2.623773, 2.096354], [2.807023, 0.252848, 6.196655], [0.06787, 3.132158, 6.189052]]}}, {"material": "SrHf₀.₇₅Sn₀.₂₅O₃", "is_an_ordered_model_of_an_alloy": true, "strains_along_the_cell_vectors_in_the_plane_percent": [0.0, 0.0], "principal_strains_in_the_plane_percent": [0.0, 0.0], "strain_along_the_growth_percent": -0.08, "mean_bonds_A": {"Hf–O": 2.078, "Sn–O": 2.066}, "mean_B_O_B_angles_degrees": {"in the plane": 158.6, "across the plane": 158.1}, "electronic_permittivity_r2scan": 4.01, "share_of_exact_exchange": 0.249, "orbitals_of_the_edges_r2scan": {"valence": {"O 2p": 0.99}, "conduction": {"O 2s": 0.235, "O 2p": 0.12, "Hf 6s": 0.074, "Hf 5d": 0.123, "Sn 5s": 0.271, "Sr 4s": 0.01, "Sr 5s": 0.163}}, "gap_eV": {"r²SCAN": 4.946, "HSE06": 5.937, "dielectric-dependent hybrid": 6.676, "that hybrid with spin–orbit coupling": 6.666}, "structure_before_relaxing_A": {"symbols": ["O", "O", "O", "O", "O", "O", "O", "O", "O", "O", "O", "O", "Hf", "Hf", "Hf", "Sn", "Sr", "Sr", "Sr", "Sr"], "cell": [[5.766, 0.0, 0.0], [0.0, 5.766, 0.0], [0.0, 0.0, 8.154]], "positions": [[1.29735, 1.58565, -0.203859], [4.18035, 1.29735, 0.203859], [1.58565, 4.46865, -0.203859], [4.46865, 4.18035, 0.203859], [0.288287, 0.0, 2.0385], [2.594713, 2.883, 2.0385], [1.29735, 1.58565, 4.280859], [4.18035, 1.29735, 3.873141], [1.58565, 4.46865, 4.280859], [4.46865, 4.18035, 3.873141], [-0.288287, 0.0, 6.1155], [3.171287, 2.883, 6.1155], [0.0, 0.0, 0.0], [2.883, 2.883, 0.0], [0.0, 0.0, 4.077], [2.883, 2.883, 4.077], [2.883, 0.0, 2.0385], [0.0, 2.883, 2.0385], [2.883, 0.0, 6.1155], [0.0, 2.883, 6.1155]]}, "structure_after_relaxing_A": {"symbols": ["O", "O", "O", "O", "O", "O", "O", "O", "O", "O", "O", "O", "Hf", "Hf", "Hf", "Sn", "Sr", "Sr", "Sr", "Sr"], "cell": [[5.766, 0.0, 0.0], [-0.0, 5.766, 0.0], [0.002229, 0.005321, 8.147801]], "positions": [[1.241624, 1.650097, 7.864588], [4.122192, 1.239222, 0.281282], [1.646037, 4.532098, 7.866519], [4.526605, 4.121223, 0.283213], [0.385192, 0.081676, 2.038939], [2.494277, 2.960929, 2.044927], [1.286194, 1.609803, 4.367613], [4.158278, 1.286145, 3.786147], [1.609951, 4.485176, 4.361654], [4.482035, 4.161518, 3.780188], [5.383038, -0.076355, 6.108862], [3.273953, 2.810391, 6.102874], [-0.0, -0.0, 0.0], [2.883, 2.883, 0.0], [0.001115, 0.00266, 4.0739], [2.884115, 2.88566, 4.0739], [2.908001, -0.142176, 2.048768], [-0.032127, 2.745153, 2.045529], [2.860229, 0.147496, 6.099033], [0.034357, 3.026168, 6.102271]]}}], "superlattice": {"thicknesses_A": {"LaSc₀.₂₅In₀.₇₅O₃": 22.8, "SrHf₀.₇₅Sn₀.₂₅O₃": 26.5}, "atoms_held": [1, 3, 6, 8, 11, 14, 17, 20, 23, 26, 29, 31, 34, 36, 39, 42, 45, 48, 51, 53, 56, 59, 63, 66, 70, 73, 76, 79, 82, 85, 89, 92, 95, 98, 102, 105, 108, 111, 115, 118], "structure_before_relaxing_A": {"symbols": ["O", "O", "O", "O", "O", "O", "O", "O", "O", "O", "O", "O", "O", "O", "O", "O", "O", "O", "O", "O", "O", "O", "O", "O", "O", "O", "O", "O", "O", "O", "O", "O", "O", "In", "In", "In", "In", "In", "In", "In", "In", "Sc", "Sc", "Sc", "La", "La", "La", "La", "La", "La", "La", "La", "La", "La", "La", "O", "O", "O", "O", "O", "O", "O", "O", "O", "O", "O", "O", "O", "O", "O", "O", "O", "O", "O", "O", "O", "O", "O", "O", "O", "O", "O", "O", "O", "O", "O", "O", "O", "O", "O", "O", "O", "O", "O", "Hf", "Hf", "Hf", "Hf", "Hf", "Hf", "Hf", "Hf", "Hf", "Hf", "Sn", "Sn", "Sn", "Sr", "Sr", "Sr", "Sr", "Sr", "Sr", "Sr", "Sr", "Sr", "Sr", "Sr", "Sr", "Sr"], "cell": [[5.766, 0.0, 0.0], [0.0, 5.766, 0.0], [0.014029, -0.010396, 49.26522]], "positions": [[1.163256, 1.722587, 48.754588], [1.151694, 1.722915, 7.774774], [1.154161, 1.712846, 16.06018], [4.033218, 1.141586, 8.78405], [4.035685, 1.131517, 17.069456], [1.749278, 4.603948, 48.766577], [1.737716, 4.604276, 7.786763], [1.740183, 4.594207, 16.072169], [4.619239, 4.022947, 8.796038], [4.621706, 4.012878, 17.081444], [0.632079, 0.220435, 2.073395], [0.634546, 0.210366, 10.358801], [0.637013, 0.200297, 18.644207], [2.273231, 3.095663, 2.11358], [2.275698, 3.085594, 10.398986], [2.278165, 3.075525, 18.684392], [1.195782, 1.731811, 4.598877], [1.198249, 1.721742, 12.884283], [1.200716, 1.711673, 21.169689], [4.031006, 1.186606, 3.672599], [4.033473, 1.176537, 11.958005], [4.03594, 1.166468, 20.243411], [1.73746, 4.569325, 4.612808], [1.739927, 4.559256, 12.898214], [1.742394, 4.549187, 21.18362], [4.572685, 4.02412, 3.686529], [4.575152, 4.014051, 11.971935], [4.577619, 4.003982, 20.257341], [5.136388, 5.535496, 6.212012], [5.138855, 5.525427, 14.497418], [3.495235, 2.660268, 6.171826], [3.497702, 2.650199, 14.457232], [3.500169, 2.64013, 22.742638], [0.0, -0.0, -0.0], [0.002467, 5.755931, 8.285406], [0.004934, 5.745862, 16.570812], [2.885467, 2.872931, 8.285406], [2.887934, 2.862862, 16.570812], [0.001233, 5.760966, 4.142703], [0.0037, 5.750897, 12.428109], [0.006167, 5.740828, 20.713515], [2.884233, 2.877966, 4.142703], [2.8867, 2.867897, 12.428109], [2.889167, 2.857828, 20.713515], [2.961444, 5.503083, 2.088751], [2.963911, 5.493014, 10.374157], [2.966378, 5.482945, 18.659563], [5.700597, 2.623773, 2.096354], [5.703064, 2.613704, 10.38176], [5.705531, 2.603635, 18.667166], [2.807023, 0.252848, 6.196655], [2.80949, 0.242779, 14.482061], [0.06787, 3.132158, 6.189052], [0.070337, 3.122089, 14.474458], [0.072804, 3.11202, 22.759864], [1.246736, 1.618417, 24.538604], [1.248965, 1.623738, 32.686405], [1.251194, 1.629059, 40.834206], [4.129533, 1.212863, 25.103099], [4.131762, 1.218184, 33.2509], [4.133991, 1.223505, 41.398701], [4.122192, 1.239222, 0.281282], [1.651149, 4.500418, 24.540535], [1.653378, 4.505739, 32.688336], [1.655607, 4.51106, 40.836137], [4.533946, 4.094864, 25.10503], [4.536175, 4.100185, 33.252831], [4.538404, 4.105506, 41.400632], [4.526605, 4.121223, 0.283213], [0.392533, 0.055317, 26.860756], [0.394762, 0.060638, 35.008557], [0.396991, 0.065959, 43.156358], [2.501618, 2.93457, 26.866744], [2.503847, 2.939891, 35.014545], [2.506076, 2.945212, 43.162346], [1.293535, 1.583444, 29.18943], [1.295764, 1.588765, 37.337231], [1.297993, 1.594086, 45.485032], [4.165619, 1.259786, 28.607964], [4.167848, 1.265107, 36.755765], [4.170077, 1.270428, 44.903566], [1.617292, 4.458817, 29.183471], [1.619521, 4.464138, 37.331272], [1.62175, 4.469459, 45.479073], [4.489376, 4.135159, 28.602005], [4.491605, 4.14048, 36.749806], [4.493834, 4.145801, 44.897607], [5.38815, 5.657965, 22.782878], [5.390379, 5.663286, 30.930679], [5.392608, 5.668607, 39.07848], [5.394837, 5.673928, 47.226281], [3.281294, 2.784032, 30.924691], [3.283523, 2.789353, 39.072492], [3.285752, 2.794674, 47.220293], [0.007341, 5.739641, 24.821817], [0.00957, 5.744962, 32.969618], [0.011799, 5.750283, 41.117419], [2.890341, 2.856641, 24.821817], [2.89257, 2.861962, 32.969618], [2.894799, 2.867283, 41.117419], [2.883, 2.883, 0.0], [0.008456, 5.742301, 28.895717], [0.010685, 5.747622, 37.043518], [0.012914, 5.752943, 45.191319], [2.891456, 2.859301, 28.895717], [2.893685, 2.864622, 37.043518], [2.895914, 2.869943, 45.191319], [2.915342, 5.597465, 26.870585], [2.917571, 5.602786, 35.018386], [2.9198, 5.608107, 43.166187], [5.741214, 2.718794, 26.867346], [5.743443, 2.724115, 35.015147], [5.745672, 2.729436, 43.162948], [2.865341, 0.115816, 22.773049], [2.86757, 0.121137, 30.92085], [2.869799, 0.126458, 39.068651], [2.872028, 0.131779, 47.216452], [0.041698, 2.999809, 30.924088], [0.043927, 3.00513, 39.071889], [0.046156, 3.010451, 47.21969]]}, "structure_after_relaxing_A": {"symbols": ["O", "O", "O", "O", "O", "O", "O", "O", "O", "O", "O", "O", "O", "O", "O", "O", "O", "O", "O", "O", "O", "O", "O", "O", "O", "O", "O", "O", "O", "O", "O", "O", "O", "In", "In", "In", "In", "In", "In", "In", "In", "Sc", "Sc", "Sc", "La", "La", "La", "La", "La", "La", "La", "La", "La", "La", "La", "O", "O", "O", "O", "O", "O", "O", "O", "O", "O", "O", "O", "O", "O", "O", "O", "O", "O", "O", "O", "O", "O", "O", "O", "O", "O", "O", "O", "O", "O", "O", "O", "O", "O", "O", "O", "O", "O", "O", "Hf", "Hf", "Hf", "Hf", "Hf", "Hf", "Hf", "Hf", "Hf", "Hf", "Sn", "Sn", "Sn", "Sr", "Sr", "Sr", "Sr", "Sr", "Sr", "Sr", "Sr", "Sr", "Sr", "Sr", "Sr", "Sr"], "cell": [[5.766, 0.0, 0.0], [0.0, 5.766, 0.0], [0.014029, -0.010396, 49.26522]], "positions": [[1.173154, 1.78845, 49.024696], [1.151694, 1.722915, 7.774774], [1.155308, 1.709789, 16.050758], [4.033218, 1.141586, 8.78405], [4.030917, 1.127382, 17.07718], [1.823734, 4.615988, 49.014938], [1.737716, 4.604276, 7.786763], [1.736961, 4.591441, 16.068949], [4.619239, 4.022947, 8.796038], [4.618611, 4.014721, 17.097657], [0.593252, 0.199104, 2.101251], [0.634546, 0.210366, 10.358801], [0.631575, 0.201877, 18.638386], [2.334894, 3.057622, 2.080594], [2.275698, 3.085594, 10.398986], [2.283842, 3.063704, 18.677843], [1.194769, 1.741356, 4.588536], [1.198249, 1.721742, 12.884283], [1.154059, 1.728107, 21.128867], [4.026439, 1.19361, 3.676741], [4.033473, 1.176537, 11.958005], [4.029456, 1.161523, 20.269315], [1.74259, 4.575294, 4.596519], [1.739927, 4.559256, 12.898214], [1.663114, 4.474288, 21.143541], [4.571621, 4.024765, 3.684292], [4.575152, 4.014051, 11.971935], [4.558946, 3.993625, 20.313543], [5.135068, 5.535465, 6.213868], [5.138855, 5.525427, 14.497418], [3.496246, 2.661877, 6.171384], [3.497702, 2.650199, 14.457232], [3.419419, 2.746397, 22.801816], [0.017859, -0.008532, 0.009116], [0.002467, 5.755931, 8.285406], [0.001775, 5.746921, 16.571444], [2.885467, 2.872931, 8.285406], [2.887845, 2.861334, 16.571777], [-0.010688, 5.763663, 4.150683], [0.0037, 5.750897, 12.428109], [0.006715, 5.738349, 20.710052], [2.897869, 2.885656, 4.147164], [2.8867, 2.867897, 12.428109], [2.851177, 2.846025, 20.711472], [2.936575, 5.53524, 2.082124], [2.963911, 5.493014, 10.374157], [2.958627, 5.482183, 18.671768], [5.714496, 2.624887, 2.082849], [5.703064, 2.613704, 10.38176], [5.701615, 2.607182, 18.688583], [2.803817, 0.254367, 6.193368], [2.80949, 0.242779, 14.482061], [0.070912, 3.131537, 6.186809], [0.070337, 3.122089, 14.474458], [0.053402, 3.100641, 22.681877], [1.208754, 1.659454, 24.440678], [1.248965, 1.623738, 32.686405], [1.25005, 1.627989, 40.832111], [4.115922, 1.217661, 25.158096], [4.131762, 1.218184, 33.2509], [4.13175, 1.221198, 41.39694], [4.046479, 1.241272, 0.488771], [1.616124, 4.481415, 24.478504], [1.653378, 4.505739, 32.688336], [1.655399, 4.510073, 40.836249], [4.528869, 4.099848, 25.143247], [4.536175, 4.100185, 33.252831], [4.538069, 4.103114, 41.399446], [4.538815, 4.051705, 0.498502], [0.418116, 0.072992, 26.851352], [0.394762, 0.060638, 35.008557], [0.395961, 0.066878, 43.160017], [2.481717, 2.937663, 26.860948], [2.503847, 2.939891, 35.014545], [2.502873, 2.940966, 43.164072], [1.295748, 1.583548, 29.19415], [1.295764, 1.588765, 37.337231], [1.296703, 1.600079, 45.498689], [4.170654, 1.266057, 28.604069], [4.167848, 1.265107, 36.755765], [4.166692, 1.271481, 44.900389], [1.615551, 4.459955, 29.180674], [1.619521, 4.464138, 37.331272], [1.63071, 4.471509, 45.48281], [4.485102, 4.144153, 28.592801], [4.491605, 4.14048, 36.749806], [4.494634, 4.13943, 44.886536], [5.289442, 5.569265, 22.826419], [5.391792, 5.663764, 30.926687], [5.392608, 5.668607, 39.07848], [5.353073, 5.632823, 47.20559], [3.282014, 2.78757, 30.921089], [3.283523, 2.789353, 39.072492], [3.306287, 2.774162, 47.244557], [-0.016277, 5.76577, 24.812951], [0.00957, 5.744962, 32.969618], [0.011503, 5.748992, 41.121604], [2.908543, 2.868412, 24.806099], [2.89257, 2.861962, 32.969618], [2.893429, 2.865512, 41.118889], [2.844325, 2.888427, 0.006734], [0.012156, 5.746323, 28.892363], [0.010685, 5.747622, 37.043518], [0.007243, 5.756003, 45.205615], [2.889004, 2.85987, 28.89037], [2.893685, 2.864622, 37.043518], [2.898178, 2.871011, 45.193789], [2.91977, 5.591008, 26.892581], [2.917571, 5.602786, 35.018386], [2.918277, 5.604901, 43.166667], [5.737618, 2.725505, 26.879445], [5.743443, 2.724115, 35.015147], [5.744226, 2.726834, 43.162087], [2.830514, 0.171184, 22.709192], [2.868261, 0.121514, 30.924692], [2.869799, 0.126458, 39.068651], [2.871273, 0.146438, 47.195531], [0.041796, 3.001598, 30.928114], [0.043927, 3.00513, 39.071889], [0.044453, 3.042817, 47.204124]]}}, "run_times": ["r²SCAN relaxation of a strained layer in the DFT code, 4 runs (20 atoms): 71 to 122 s each on 16 vCPUs (Intel Xeon).", "r²SCAN bands and permittivity of a strained layer in the DFT code, 2 runs (20 atoms): 164 to 200 s each on 16 vCPUs (Intel Xeon).", "r²SCAN, HSE06, dielectric-dependent hybrid and spin–orbit levels of a strained layer in the DFT code, 2 runs (20 atoms): 271 to 358 s each on 16 vCPUs (AMD EPYC, Intel Xeon).", "r²SCAN relaxation of the superlattice (120 atoms): 327 s on 16 vCPUs (Intel Xeon)."]}